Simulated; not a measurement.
{"formula": "HfNbO4", "space_group": "I4_1md", "property": "lattice thermal conductivity", "of": {"temperature_K": 300}, "method": {"name": "the phonons' Boltzmann equation with three-phonon, four-phonon and isotope scattering but none by spins, and wave-like tunnelling between branches, on forces from r²SCAN", "program": "The DFT code, phono3py 4.13 and FourPhonon 1.3, with our own scripts for the force constants", "known_error": "Our test against measurement left out runs that failed such a check."}, "notes": ["The crystal is taken as perfectly ordered, and any mixing of its elements on one kind of site, as in a solid solution, would usually lower the conductivity, and greatly if their masses differ widely.", "An element's sites are numbered in the order in which the structure lists them.", "Wavevectors q are in the reciprocal axes of the conventional cell.", "The values leave out spin–orbit coupling.", "The remaining notes are on the crystal's structure and ground state.", "r²SCAN can choose the wrong magnetic order, or give one to a crystal that really has none."], "caution": "Some of these results are doubtful; see the notes after them.", "values": {"conductivity_W_per_m_K": null}, "structure": {"cell": {"a": 6.786, "c": 6.414}, "sites": [["Hf", "4a", 0, 0, 0], ["Nb", "4a", 0, 0, 0.5034], ["O", "8b", 0, 0.2944, 0.4991], ["O", "8b", 0, 0.3047, 0.0039]], "relaxed_in": "r²SCAN", "starting_structure": "a calculated one from the Alexandria database"}, "ground_state": {"method": "r²SCAN", "program": "dft", "energy_above_hull_meV_per_atom": 87, "magnetic_order": "antiferromagnetic"}, "notes_on_the_results": {"notes": ["The conductivity isn't settled, since the fitted force constants miss the cubic forces by 25.2%, where the limit is 25%. That is a failure of the fit, which in a magnet or a metal can come of the electrons changing their state as the atoms move.", "The solution itself came to 5.82 W/(m K), as a mean over directions. That and the figures below may be far off, and count as no values. The force constants were fitted to the forces in 54 randomly displaced supercells, without the long-range forces of Born charges, for which the crystal's gap in r²SCAN is too narrow.", "By direction, the solution came to 5.37 W/(m K) in the plane of a and b, and 6.73 along c.", "The forces are those of the antiferromagnetic state that was calculated, at 0 K. Its spins then have less symmetry than the crystal, so the fit averages the force constants over their domains, and misses the harmonic forces by 5.8%. Heat that the spins carry is left out, and so is their scattering of phonons. That scattering would lower the lattice's part, above all where the spins are disordered. In our test at 300 K, MnF₂, MnO and MnTe, and NiO and Fe₂O₃ with a U, came out at 0.7 to 1.4 times their measured conductivities, but Cr₂O₃ at 3.4 times.", "The heat capacity is 2.67 MJ/(m³ K). In displacements as large as classical thermal motion's, the cubic forces are 18% of the harmonic ones. The strongest bonds set that figure, which says little of a loosely held atom. Over all the modes, most of which carry little heat, the phonons' widths are on average 3.0% of their frequencies. Four-phonon collisions make 9% of the scattering of those that carry the heat.", "Half of the heat is carried by phonons below 70 cm⁻¹, and nine tenths below 227, in a spectrum that reaches 771. Half is carried by free paths of over 13 nm, in modes that hold 1.8% of the heat capacity. Half is carried by phonons that are faster than 2.7 km/s, and half by those that live longer than 5.2 ps. These medians follow whichever modes still carry the heat, so more scattering can raise them.", "By frequency, in steps of 50 cm⁻¹ from zero, the shares of the heat are 24, 36, 20, 7, 5 and 3%, with 4% above 300. By branch, counted from the lowest at each wavevector, the first 6 carry 21, 21, 16, 4, 10 and 8%, and the other 30 together 21%.", "These are the 8 modes with the largest shares of the heat on this mesh of 686 wavevectors, each with its number of equivalent wavevectors, its frequency, speed and lifetime, and their joint share: branch 3 at q = (1/7, 0, 0), ×4, 54 cm⁻¹, 7.2 km/s, 14 ps, 4.0%; branch 3 at q = (0, 0, 1/7), ×2, 49 cm⁻¹, 6.5 km/s, 25 ps, 3.2%; branch 1 at q = (1/7, 0, 0), ×4, 15 cm⁻¹, 2.0 km/s, 140 ps, 3.2%; branch 1 at q = (1/7, 0, 1/7), ×8, 29 cm⁻¹, 2.9 km/s, 35 ps, 2.9%; branch 2 at q = (1/7, 0, 1/7), ×8, 37 cm⁻¹, 3.5 km/s, 22 ps, 2.6%; branch 3 at q = (1/7, 1/7, 0), ×4, 59 cm⁻¹, 5.5 km/s, 17 ps, 2.4%; branch 2 at q = (2/7, 1/7, 0), ×8, 59 cm⁻¹, 6.1 km/s, 8.4 ps, 2.4%; branch 3 at q = (1/7, 0, 1/7), ×8, 67 cm⁻¹, 5.1 km/s, 8.2 ps, 2.1%. The modes nearest Γ also stand for the longer waves that the mesh misses, so their shares, and those of the lowest frequencies, depend on the mesh.", "It would be 10% higher without four-phonon scattering, the same with one isotope of each element, and the same by relaxation times. Tunnelling between modes gives 10% of it, or 0.59 W/(m K), which is left out of the shares of the heat above. Our own correction for the longest sound waves, which phono3py's mesh samples poorly, gives 11% of the conductivity. In grains of 100 nm, whose walls scatter every phonon, it is 4.52 W/(m K), or 78% as much. Of the heat in those grains, tunnelling aside, half is carried below 101 cm⁻¹ and nine tenths below 249, and the lowest three branches carry 47%. With the bulk crystal's tunnelling, the conductivity within such a grain is 4.22 W/(m K) along a, 4.22 along b and 5.11 along c. Tunnelling isn't calculated again for the mean values without four-phonon scattering, with one isotope of each element and in grains, but is held at 0.59 W/(m K).", "By the fitted force constants, the lowest optical mode at Γ is 84 cm⁻¹, moving the atoms mostly perpendicular to c, with 42% of its kinetic energy on Hf, 30% on Nb and 28% on O (19% on O1); and the lowest mode of the waves that double the cell, at the zone-boundary point q = (0, 0, 1), is 50 cm⁻¹, moving the atoms mostly perpendicular to c, with 68% of its kinetic energy on Hf and 25% on Nb.", "A separate calculation of its harmonic spectrum, by frozen waves, found no imaginary mode at its own wavevectors.", "The remaining notes are on the crystal's structure and ground state.", "Against the structure on which the magnetic orders were first compared, the lowest one's relaxation strains the crystal by up to 1.0% and shifts atoms by up to 0.07 Å.", "Without a U, the gap in r²SCAN of a compound with moments on an open d shell can be several times too narrow."]}, "run_times": {"this_property": ["Drawing of randomly displaced supercells: 2 s on 4 vCPUs (AMD EPYC).", "r²SCAN single point, 60 runs (spin-polarised): from 2.3 min (72 atoms, 24 k-points) to 9.2 min (96 atoms, 30 k-points) on 16 vCPUs (AMD EPYC), summing to 4.9 h.", "r²SCAN single point, 2 runs (120 atoms, 48 k-points, spin-polarised): 10 min each on 32 vCPUs (AMD EPYC).", "phono3py and FourPhonon, phonon Boltzmann transport with three-phonon scattering and randomly sampled four-phonon processes, after a fit of force constants to given forces (12 atoms, 686 three-phonon q-points): 2.8 min on 16 vCPUs (AMD EPYC).", "Together these used 89 vCPU-hours."]}}